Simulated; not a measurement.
{"formula": "Rb2KEuCl6", "space_group": "R-3m", "property": "a calculation that gave no result", "of": {"calculation": "a calculation of field gradients", "settings": {"element": "Cl", "spin_orbit": false}}, "method": {"name": "a calculation of field gradients, for the crystal as relaxed in r²SCAN+rVV10", "program": "dft"}, "notes": ["The remaining notes are on the crystal's structure and ground state.", "r²SCAN puts Eu's filled 4f levels too high, which narrows the gap of a compound of divalent Eu or closes it, and its volume can be 5% too small. It also binds trivalent Eu too weakly, by about 0.6 eV for each Eu atom beyond its usual error, in our test against measurement.", "Beside the open 4f shell of trivalent Ce, Eu or Yb, the gap in r²SCAN+rVV10 usually opens at the 4f levels, and was 4 to 8 times too narrow in our tests on five oxides.", "r²SCAN+rVV10 can choose the wrong magnetic order, or give one to a crystal that really has none."], "caution": "The crystal's structure or ground state is in some doubt; see the notes after the results.", "structure": {"cell": {"a": 7.603, "c": 21.288}, "sites": [["Rb", "6c", 0, 0, 0.2188], ["K", "3a", 0, 0, 0], ["Eu", "3b", 0, 0, 0.5], ["Cl", "18h", 0.1649, 0.8351, 0.097]], "relaxed_in": "r²SCAN+rVV10", "starting_structure": "a calculated one from the Materials Project"}, "ground_state": {"method": "r²SCAN+rVV10", "program": "dft", "energy_above_hull_meV_per_atom": 74, "magnetic_order": "ferromagnetic", "kind_of_order_is_decided_in_this_method": false}, "notes_on_the_results": {"notes": ["The electrons settled in another state when they were calculated again.", "The remaining notes are on the crystal's structure and ground state.", "The crystal's relaxation moved far from the starting structure.", "The crystal's relaxation began in space group Fm-3m with 10 atoms in the primitive cell, and didn't keep that symmetry.", "Its Eu has a moment of about 6 μB, which marks it as trivalent, or nearly so. The real trivalent ion has no moment in its ground state, since its orbital moment, which is left out here, cancels its spin. r²SCAN+rVV10 also puts its one empty majority-spin 4f level at or just above the Fermi level, which closes any real gap or makes it far too narrow.", "The magnetic order is undecided, since the lowest states are too close to rank with confidence. The spins lie 7.6 Å or more apart and hardly couple, so they would be paramagnetic at all but the lowest temperatures."]}, "run_times": {"this_calculation": ["r²SCAN+rVV10 single point with electric field gradients, 2 runs (10 atoms, 5×5×5 k-mesh, spin-polarised): 26 s each on 16 vCPUs (Intel Xeon)."]}}